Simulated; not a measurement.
{"formula": "LiMg4Os2H13", "space_group": "P6_3/mmc", "property": "surface energy and band edges", "of": {"face": "(1 0 -1 1)", "termination": "H (out of MgH), with Mg (out of MgH) at 0.93 Å and MgH3 at 1.10 Å beneath it as cut"}, "method": {"name": "r²SCAN on a slab", "program": "dft"}, "notes": ["The cut isn't flat, but goes round some atoms.", "The cut breaks 34.0 Mg–H (2.24 to 2.40 Å) bonds per nm², for the two new faces together.", "The slab is bare and stoichiometric. A learned potential (PET-OMat) chose its cut and starting positions, from which r²SCAN relaxed it, with its middle held.", "The values leave out spin–orbit coupling.", "The remaining notes are on the crystal's structure and ground state.", "The gap in r²SCAN is typically 20 to 30% too narrow, by our tests.", "With spin–orbit coupling a gap in r²SCAN is usually too narrow, so it needn't be nearer the real one than the gap without."], "caution": "Some of these results are doubtful; see the notes after them.", "structure": {"cell": {"a": 4.696, "c": 18.359}, "sites": [["Li", "2c", "1/3", "2/3", 0.25], ["Mg", "4e", 0, 0, 0.1493], ["Mg", "4f", "1/3", "2/3", 0.5525], ["Os", "4f", "1/3", "2/3", 0.1046], ["H", "2b", 0, 0, 0.25], ["H", "12k", 0.1648, 0.3296, 0.0514], ["H", "12k", 0.4992, 0.9984, 0.1604]], "relaxed_in": "r²SCAN", "starting_structure": "a calculated one from the Materials Project", "slab": {"atoms": 200, "thickness_A": 19.9, "surface_cell": {"a": 4.7, "b": 18.95, "gamma": 82.9}}}, "values": {"surface_energy_J_per_m2": null, "ionisation_energy_eV": null, "electron_affinity_eV": null}, "ground_state": {"method": "r²SCAN", "program": "dft", "energy_above_hull_meV_per_atom": 0, "magnetic_order": "none"}, "notes_on_the_results": {"notes": ["More than 3.5 Å below the face, neighbouring atoms move 0.8 Å against each other as the slab relaxes, so it may no longer be a piece of this crystal. So its figures are unreliable, and none is given as a value."], "on_the_method": {"known_error": "None applies, since it gives no value."}}, "run_times": {"this_property": ["The learned potential PET-OMat, first guess at the structure, which DFT may not use (40 atoms): 7 s on 4 vCPUs (AMD EPYC).", "The learned potential PET-OMat, screening and relaxations of candidate slabs, 4 runs: from 3.5 min (at most 128 atoms, 1 face) to 12 min (at most 200 atoms, 5 faces) on 16 vCPUs (AMD EPYC), summing to 27 min.", "r²SCAN relaxation in a fixed cell, 8 runs (cell with vacuum): from 10 s (40 atoms, 16 k-points, 5 steps) to 87 s (200 atoms, 4 k-points, 12 steps) on 16 vCPUs (AMD EPYC), summing to 5.7 min.", "r²SCAN single point, 5 runs (40 atoms): from 9 s (9 k-points, cell with vacuum) to 25 s (70 k-points) on 4 vCPUs (AMD EPYC), summing to 79 s.", "r²SCAN single point, 9 runs (cell with vacuum): from 10 s (80 atoms, 25 k-points) to 75 s (200 atoms, 10 k-points) on 16 vCPUs (AMD EPYC), summing to 5.3 min.", "r²SCAN single point with band energies, 4 runs (cell with vacuum): from 19 s (80 atoms, 25 k-points, bands at 12 k-points) to 2.2 min (200 atoms, 10 k-points, bands at 12 k-points) on 16 vCPUs (AMD EPYC), summing to 6.1 min.", "r²SCAN single point with band energies, 2 runs (40 atoms, bands at 1 k-point): 5 s (16 k-points) and 10 s (50 k-points) on 4 vCPUs (AMD EPYC).", "HSE06 single point with band energies (40 atoms, 16 k-points, bands at 1 k-point): 17 s on 16 vCPUs (AMD EPYC).", "HSE06 single point, 3 runs (cell with vacuum): from 15 s (40 atoms, 9 k-points) to 66 s (120 atoms, 3 k-points) on 16 vCPUs (AMD EPYC), summing to 2.4 min.", "Together these used 13 vCPU-hours.", "These runs were for 4 cuts of its faces together."]}}